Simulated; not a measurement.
{"formula": "CaGaSi", "space_group": "P-6m2", "property": "relaxed structure and formation energy", "method": {"name": "r²SCAN", "program": "dft", "known_error": "On alloys and other crystals with few anions or none in our tests, it missed measured formation enthalpies by 0.05 eV per atom and volumes by 1.5% on average. Its competing phases and elements may have used one too. Put on one zero, their energies agreed within 0.13 meV per atom in nine of ten, but about one magnetic run in fifty ended in another state."}, "notes": ["A learned potential took the relaxation's first steps, and DFT finished it. No distortion of lower symmetry was looked for, except any that an order of spins or orbitals brings, so the crystal may be unstable against one.", "The hull is built from a list of measured and predicted phases of these elements, in the same method. Most of those were relaxed by a learned potential and then loosely by DFT, which in a few left the potential's cell as it was.", "The states at the Fermi level are averaged over about 0.1 eV.", "The formation energy is relative to fcc Ca, α-Ga and diamond Si.", "The relaxed crystal is itself among the listed phases, one from the Materials Project."], "caution": "Some of these results are doubtful; see the notes after them.", "values": {"formation_energy_eV_per_atom": -0.531, "energy_above_hull_meV_per_atom": 3, "cohesive_energy_eV_per_atom": 3.73, "band_gap_eV": 0.0, "states_at_fermi_level_per_eV_per_atom": 0.29, "unenhanced_sommerfeld_coefficient_mJ_per_K2_per_mol_of_atoms": 0.68, "density_g_per_cm3": 3.57, "volume_Å3_per_atom": 21.4, "magnetic_order": "none", "dimensions_of_bonding": 3, "is_polar": false, "nearest_neighbours_Å": {"Ga–Si": 2.37, "Ca–Ga": 3.23}, "neighbours": {"Ca": "6 Ga at 3.23 Å and 6 Si at 3.23 Å", "Ga": "3 Si at 2.37 Å and 6 Ca at 3.23 Å", "Si": "3 Ga at 2.37 Å and 6 Ca at 3.23 Å"}, "lowest_mixture_of_other_formulas": [{"formula": "Ca3Ga4Si2", "space_group": "C2/m", "share_of_atoms": 0.75, "formation_energy_eV_per_atom": -0.568, "structure_is_from": "Alexandria"}, {"formula": "CaSi2", "space_group": "R-3m", "share_of_atoms": 0.25, "formation_energy_eV_per_atom": -0.431, "structure_is_from": "the Materials Project"}], "energy_above_that_mixture_meV_per_atom": 3}, "measured": ["Measured on CaGaSi (phase not stated): Sommerfeld coefficient 1.3 mJ/(K²·mol of atoms).", "Measured on CaGaSi (phase not stated): band gap 0 eV (a metal, no gap)."], "structure": {"cell": {"a": 4.112, "c": 4.384}, "sites": [["Ca", "1a", 0, 0, 0], ["Ga", "1d", "1/3", "2/3", 0.5], ["Si", "1f", "2/3", "1/3", 0.5]], "relaxed_in": "r²SCAN", "before_relaxation": {"source": "a calculated one from the Materials Project", "space_group": "P-6m2", "cell": {"a": 4.108, "c": 4.408}, "sites": [["Ca", "1a", 0, 0, 0], ["Ga", "1d", "1/3", "2/3", 0.5], ["Si", "1f", "2/3", "1/3", 0.5]]}}, "notes_on_the_results": {"notes": ["Another structure of this formula, one built by analogy with a form of CaGaGe, in space group P6_3/mmc, lies 4 meV per atom below the crystal, which counts as a tie, and has nearly the same volume.", "No moments survive from a start with parallel spins."]}, "run_times": {"relaxation_and_ground_state": ["The learned potential PET-MAD, first guess at the structure, which DFT may not use (3 atoms): 19 s on 4 vCPUs (AMD EPYC).", "r²SCAN single point, 3 runs (3 atoms): from 6 s (648 k-points, light settings) to 8 s (648 k-points, spin-polarised, light settings) on 4 vCPUs (AMD EPYC), summing to 21 s.", "r²SCAN relaxation (3 atoms, 9×9×9 k-mesh, 5 steps): 11 s on 4 vCPUs (AMD EPYC).", "r²SCAN relaxation (3 atoms, 3,840 k-points, 4 steps): 10 s on 16 vCPUs (AMD EPYC).", "r²SCAN single point with band energies (3 atoms, 900 k-points, bands at 258 k-points): 10 s on 4 vCPUs (AMD EPYC).", "Together these used 6.7 vCPU-minutes."]}}